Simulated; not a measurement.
{"series": "A film of polar (Pca2₁) Hf₀.₅Zr₀.₅O₂ (111), 6 cation planes thick, at the polar bulk's lattice, between two like electrodes, with 1/2 H added for each outermost cation at the top face", "what_changes": "both electrodes", "about": "These values are gathered from the members' own records, and the series may have further members that aren't given here. A pair of members is compared in the methods that have both. The methods disagree on it if two put it in opposite orders, each by more than any stated margin, and it's otherwise too close to tell if one is within that margin. Signs are counted likewise. A percentage is null where the mean size is within the margin. Agreement between methods doesn't show that they're right.", "quantities": [{"quantity": "the electron barrier at the top electrode, with the polarisation pointing towards it, with HSE06's band edges, in eV", "methods_and_checks": ["Each is a shorted, periodic stack at 0 K, relaxed in r²SCAN+rVV10 in VASP from one domain, with interfaces that the learned potential PET-MAD proposed. The other methods are single points on that structure. The electrodes are strained onto the film, by amounts and in cells that can differ between members. An alloy is one ordered arrangement. A stack with an electrode of pure Fe, Co or Ni has collinear spin, and any other has no spin, even if it's magnetic. A barrier is the distance from the Fermi level to the film's band edge, extrapolated to its outermost cations along the straight line of the electrostatic potential at its middle's atoms, whose slope is the field. In a polar (001) fluorite that line is fitted with a tail from each face, which falls to 31% a plane, so its field is the one that the middle would have without the faces' distortions. The values with HSE06's edges are r²SCAN+rVV10's, moved by HSE06's shift of the edge in the film's bulk, so for one bulk their changes are r²SCAN+rVV10's own. These ideal interfaces miss our marks against measured ones, which are rough, oxidised and full of defects. Our 52 barriers with HSE06's edges are a mean of 0.6 eV (28%) off, counting three that we couldn't calculate as wholly wrong, and their changes between electrodes 0.47 eV (94%), with 71% of signs right. In GaN the Fermi level always came out too near the valence band, by up to 1.2 eV. In our own tests, HSE06 in the whole stack differed from its edges alone by a mean of 0.15 eV, and by up to 0.7 (25%). An electrode twice as thick moved two stacks' barriers by up to 0.07 eV (3%), and Quantum ESPRESSO matched VASP's PBEsol barriers to a mean of 0.01 eV (under 1%). Faces of nearly the same energy can have very different barriers, and the search can miss a lower one. Between HfO₂, Hf₀.₅Zr₀.₅O₂ and ZrO₂ on one electrode, beyond the usual shift between those films, 30% of the barriers differed by over 0.25 eV (14% of their mean), and the worst by 2.5 eV, which can reverse the change on switching. So such a difference may come from the face that was found, and not from the film or electrode."], "members": [{"member": "Ir(111)", "note": "Its cell has 45 Å², with an electrode strained by up to 2%.", "HSE06's edges on r²SCAN+rVV10's line-up": 2.44}, {"member": "Pt(111)", "note": "Its cell has 45 Å², with an electrode strained by up to 3%. It has doubts on a distorted electrode and the k-mesh.", "HSE06's edges on r²SCAN+rVV10's line-up": 2.58}, {"member": "Rh(111)", "note": "Its cell has 45 Å², with an electrode strained by up to 3%.", "HSE06's edges on r²SCAN+rVV10's line-up": 2.59}, {"member": "Ru(0001)", "note": "Its cell has 45 Å², with an electrode strained by up to 3%.", "HSE06's edges on r²SCAN+rVV10's line-up": 2.35}]}, {"quantity": "the electron barrier at the top electrode, with the polarisation pointing towards it, in eV", "methods_and_checks": ["Each is a shorted, periodic stack at 0 K, relaxed in r²SCAN+rVV10 in VASP from one domain, with interfaces that the learned potential PET-MAD proposed. The other methods are single points on that structure. The electrodes are strained onto the film, by amounts and in cells that can differ between members. An alloy is one ordered arrangement. A stack with an electrode of pure Fe, Co or Ni has collinear spin, and any other has no spin, even if it's magnetic. A barrier is the distance from the Fermi level to the film's band edge, extrapolated to its outermost cations along the straight line of the electrostatic potential at its middle's atoms, whose slope is the field. In a polar (001) fluorite that line is fitted with a tail from each face, which falls to 31% a plane, so its field is the one that the middle would have without the faces' distortions. These ideal interfaces miss our marks against measured ones, which are rough, oxidised and full of defects. Our 52 barriers with HSE06's edges are a mean of 0.6 eV (28%) off, counting three that we couldn't calculate as wholly wrong, and their changes between electrodes 0.47 eV (94%), with 71% of signs right. In GaN the Fermi level always came out too near the valence band, by up to 1.2 eV. In our own tests, HSE06 in the whole stack differed from its edges alone by a mean of 0.15 eV, and by up to 0.7 (25%). An electrode twice as thick moved two stacks' barriers by up to 0.07 eV (3%), and Quantum ESPRESSO matched VASP's PBEsol barriers to a mean of 0.01 eV (under 1%). Faces of nearly the same energy can have very different barriers, and the search can miss a lower one. Between HfO₂, Hf₀.₅Zr₀.₅O₂ and ZrO₂ on one electrode, beyond the usual shift between those films, 30% of the barriers differed by over 0.25 eV (14% of their mean), and the worst by 2.5 eV, which can reverse the change on switching. So such a difference may come from the face that was found, and not from the film or electrode."], "members": [{"member": "Ir(111)", "note": "Its cell has 45 Å², with an electrode strained by up to 2%.", "r²SCAN+rVV10": 2.02, "PBEsol": 1.71, "LDA": 1.66, "RPBE": 1.8, "TASK": 2.44}, {"member": "Pt(111)", "note": "Its cell has 45 Å², with an electrode strained by up to 3%. It has doubts on a distorted electrode and the k-mesh.", "r²SCAN+rVV10": 2.15, "PBEsol": 1.89, "LDA": 1.83, "RPBE": 1.94, "TASK": 2.56}, {"member": "Rh(111)", "note": "Its cell has 45 Å², with an electrode strained by up to 3%.", "r²SCAN+rVV10": 2.17, "PBEsol": 1.88, "LDA": 1.83, "RPBE": 1.95, "TASK": 2.57}, {"member": "Ru(0001)", "note": "Its cell has 45 Å², with an electrode strained by up to 3%.", "r²SCAN+rVV10": 1.93, "PBEsol": 1.65, "LDA": 1.59, "RPBE": 1.73, "TASK": 2.31}], "agreement": {"margin": 0.05, "all methods": {"on_each_member's_sign": {"agree": 4, "disagree": 0}, "on_each_pair's_order": {"agree": 5, "disagree": 0, "too_close_to_tell": 1}}, "PBEsol against r²SCAN+rVV10": {"on_each_member's_sign": {"agree": 4, "disagree": 0}, "on_each_pair's_order": {"agree": 5, "disagree": 0, "too_close_to_tell": 1}, "mean_difference": -0.285, "mean_absolute_difference_as_percent_of_the_mean_size": 13.8, "mean_absolute_difference_in_changes_between_members_as_percent_of_their_mean_size": 18.8}, "LDA against r²SCAN+rVV10": {"on_each_member's_sign": {"agree": 4, "disagree": 0}, "on_each_pair's_order": {"agree": 5, "disagree": 0, "too_close_to_tell": 1}, "mean_difference": -0.34, "mean_absolute_difference_as_percent_of_the_mean_size": 16.4, "mean_absolute_difference_in_changes_between_members_as_percent_of_their_mean_size": 14.1}, "RPBE against r²SCAN+rVV10": {"on_each_member's_sign": {"agree": 4, "disagree": 0}, "on_each_pair's_order": {"agree": 5, "disagree": 0, "too_close_to_tell": 1}, "mean_difference": -0.212, "mean_absolute_difference_as_percent_of_the_mean_size": 10.3, "mean_absolute_difference_in_changes_between_members_as_percent_of_their_mean_size": 8.2}, "TASK against r²SCAN+rVV10": {"on_each_member's_sign": {"agree": 4, "disagree": 0}, "on_each_pair's_order": {"agree": 5, "disagree": 0, "too_close_to_tell": 1}, "mean_difference": 0.403, "mean_absolute_difference_as_percent_of_the_mean_size": 19.5, "mean_absolute_difference_in_changes_between_members_as_percent_of_their_mean_size": 15.3}}}, {"quantity": "the electron barrier at the top electrode, with the polarisation pointing away from it, with HSE06's band edges, in eV", "methods_and_checks": ["Each is a shorted, periodic stack at 0 K, relaxed in r²SCAN+rVV10 in VASP from one domain, with interfaces that the learned potential PET-MAD proposed. The other methods are single points on that structure. The electrodes are strained onto the film, by amounts and in cells that can differ between members. An alloy is one ordered arrangement. A stack with an electrode of pure Fe, Co or Ni has collinear spin, and any other has no spin, even if it's magnetic. A barrier is the distance from the Fermi level to the film's band edge, extrapolated to its outermost cations along the straight line of the electrostatic potential at its middle's atoms, whose slope is the field. In a polar (001) fluorite that line is fitted with a tail from each face, which falls to 31% a plane, so its field is the one that the middle would have without the faces' distortions. The values with HSE06's edges are r²SCAN+rVV10's, moved by HSE06's shift of the edge in the film's bulk, so for one bulk their changes are r²SCAN+rVV10's own. These ideal interfaces miss our marks against measured ones, which are rough, oxidised and full of defects. Our 52 barriers with HSE06's edges are a mean of 0.6 eV (28%) off, counting three that we couldn't calculate as wholly wrong, and their changes between electrodes 0.47 eV (94%), with 71% of signs right. In GaN the Fermi level always came out too near the valence band, by up to 1.2 eV. In our own tests, HSE06 in the whole stack differed from its edges alone by a mean of 0.15 eV, and by up to 0.7 (25%). An electrode twice as thick moved two stacks' barriers by up to 0.07 eV (3%), and Quantum ESPRESSO matched VASP's PBEsol barriers to a mean of 0.01 eV (under 1%). Faces of nearly the same energy can have very different barriers, and the search can miss a lower one. Between HfO₂, Hf₀.₅Zr₀.₅O₂ and ZrO₂ on one electrode, beyond the usual shift between those films, 30% of the barriers differed by over 0.25 eV (14% of their mean), and the worst by 2.5 eV, which can reverse the change on switching. So such a difference may come from the face that was found, and not from the film or electrode."], "members": [{"member": "Ir(111)", "note": "Its cell has 45 Å², with an electrode strained by up to 2%.", "HSE06's edges on r²SCAN+rVV10's line-up": 2.63}, {"member": "Pt(111)", "note": "Its cell has 45 Å², with an electrode strained by up to 3%. It has doubts on a distorted electrode and the k-mesh.", "HSE06's edges on r²SCAN+rVV10's line-up": 2.5}, {"member": "Rh(111)", "note": "Its cell has 45 Å², with an electrode strained by up to 3%.", "HSE06's edges on r²SCAN+rVV10's line-up": 2.59}, {"member": "Ru(0001)", "note": "Its cell has 45 Å², with an electrode strained by up to 3%.", "HSE06's edges on r²SCAN+rVV10's line-up": 2.32}]}, {"quantity": "the electron barrier at the top electrode, with the polarisation pointing away from it, in eV", "methods_and_checks": ["Each is a shorted, periodic stack at 0 K, relaxed in r²SCAN+rVV10 in VASP from one domain, with interfaces that the learned potential PET-MAD proposed. The other methods are single points on that structure. The electrodes are strained onto the film, by amounts and in cells that can differ between members. An alloy is one ordered arrangement. A stack with an electrode of pure Fe, Co or Ni has collinear spin, and any other has no spin, even if it's magnetic. A barrier is the distance from the Fermi level to the film's band edge, extrapolated to its outermost cations along the straight line of the electrostatic potential at its middle's atoms, whose slope is the field. In a polar (001) fluorite that line is fitted with a tail from each face, which falls to 31% a plane, so its field is the one that the middle would have without the faces' distortions. These ideal interfaces miss our marks against measured ones, which are rough, oxidised and full of defects. Our 52 barriers with HSE06's edges are a mean of 0.6 eV (28%) off, counting three that we couldn't calculate as wholly wrong, and their changes between electrodes 0.47 eV (94%), with 71% of signs right. In GaN the Fermi level always came out too near the valence band, by up to 1.2 eV. In our own tests, HSE06 in the whole stack differed from its edges alone by a mean of 0.15 eV, and by up to 0.7 (25%). An electrode twice as thick moved two stacks' barriers by up to 0.07 eV (3%), and Quantum ESPRESSO matched VASP's PBEsol barriers to a mean of 0.01 eV (under 1%). Faces of nearly the same energy can have very different barriers, and the search can miss a lower one. Between HfO₂, Hf₀.₅Zr₀.₅O₂ and ZrO₂ on one electrode, beyond the usual shift between those films, 30% of the barriers differed by over 0.25 eV (14% of their mean), and the worst by 2.5 eV, which can reverse the change on switching. So such a difference may come from the face that was found, and not from the film or electrode."], "members": [{"member": "Ir(111)", "note": "Its cell has 45 Å², with an electrode strained by up to 2%.", "r²SCAN+rVV10": 2.21, "PBEsol": 1.87, "LDA": 1.81, "RPBE": 1.96, "TASK": 2.67}, {"member": "Pt(111)", "note": "Its cell has 45 Å², with an electrode strained by up to 3%. It has doubts on a distorted electrode and the k-mesh.", "r²SCAN+rVV10": 2.08, "PBEsol": 1.81, "LDA": 1.75, "RPBE": 1.86, "TASK": 2.5}, {"member": "Rh(111)", "note": "Its cell has 45 Å², with an electrode strained by up to 3%.", "r²SCAN+rVV10": 2.17, "PBEsol": 1.88, "LDA": 1.83, "RPBE": 1.95, "TASK": 2.58}, {"member": "Ru(0001)", "note": "Its cell has 45 Å², with an electrode strained by up to 3%.", "r²SCAN+rVV10": 1.89, "PBEsol": 1.6, "LDA": 1.54, "RPBE": 1.69, "TASK": 2.3}], "agreement": {"margin": 0.05, "all methods": {"on_each_member's_sign": {"agree": 4, "disagree": 0}, "on_each_pair's_order": {"agree": 5, "disagree": 0, "too_close_to_tell": 1}}, "PBEsol against r²SCAN+rVV10": {"on_each_member's_sign": {"agree": 4, "disagree": 0}, "on_each_pair's_order": {"agree": 5, "disagree": 0, "too_close_to_tell": 1}, "mean_difference": -0.297, "mean_absolute_difference_as_percent_of_the_mean_size": 14.3, "mean_absolute_difference_in_changes_between_members_as_percent_of_their_mean_size": 20.0}, "LDA against r²SCAN+rVV10": {"on_each_member's_sign": {"agree": 4, "disagree": 0}, "on_each_pair's_order": {"agree": 5, "disagree": 0, "too_close_to_tell": 1}, "mean_difference": -0.355, "mean_absolute_difference_as_percent_of_the_mean_size": 17.0, "mean_absolute_difference_in_changes_between_members_as_percent_of_their_mean_size": 21.0}, "RPBE against r²SCAN+rVV10": {"on_each_member's_sign": {"agree": 4, "disagree": 0}, "on_each_pair's_order": {"agree": 5, "disagree": 0, "too_close_to_tell": 1}, "mean_difference": -0.222, "mean_absolute_difference_as_percent_of_the_mean_size": 10.7, "mean_absolute_difference_in_changes_between_members_as_percent_of_their_mean_size": 14.3}, "TASK against r²SCAN+rVV10": {"on_each_member's_sign": {"agree": 4, "disagree": 0}, "on_each_pair's_order": {"agree": 5, "disagree": 0, "too_close_to_tell": 1}, "mean_difference": 0.425, "mean_absolute_difference_as_percent_of_the_mean_size": 20.4, "mean_absolute_difference_in_changes_between_members_as_percent_of_their_mean_size": 15.2}}}, {"quantity": "the upward polarisation in the film's middle, as a share of the bulk's at the same strain, after relaxing from the upward state", "methods_and_checks": ["Each is a shorted, periodic stack at 0 K, relaxed in r²SCAN+rVV10 in VASP from one domain, with interfaces that the learned potential PET-MAD proposed. The other methods are single points on that structure. The electrodes are strained onto the film, by amounts and in cells that can differ between members. An alloy is one ordered arrangement. A stack with an electrode of pure Fe, Co or Ni has collinear spin, and any other has no spin, even if it's magnetic. The barriers' changes on switching also miss our mark. Eight are a mean of 0.7 eV (130%) from measured ones, which is worse than guessing no change. SrRuO₃'s screening length on BaTiO₃ is 2.1 and 3.4 times two measured ones. An electrode twice as thick moved two stacks' changes by 0.05 eV (14 and 10%). Faces of nearly the same energy can have very different barriers, and the search can miss a lower one. Between HfO₂, Hf₀.₅Zr₀.₅O₂ and ZrO₂ on one electrode, beyond the usual shift between those films, 30% of the barriers differed by over 0.25 eV (14% of their mean), and the worst by 2.5 eV, which can reverse the change on switching. So such a difference may come from the face that was found, and not from the film or electrode."], "members": [{"member": "Ir(111)", "note": "Its cell has 45 Å², with an electrode strained by up to 2%.", "r²SCAN+rVV10": 1.01}, {"member": "Pt(111)", "note": "Its cell has 45 Å², with an electrode strained by up to 3%. It has doubts on a distorted electrode and the k-mesh.", "r²SCAN+rVV10": 0.94}, {"member": "Rh(111)", "note": "Its cell has 45 Å², with an electrode strained by up to 3%.", "r²SCAN+rVV10": 1.06}, {"member": "Ru(0001)", "note": "Its cell has 45 Å², with an electrode strained by up to 3%.", "r²SCAN+rVV10": 1.07}]}, {"quantity": "the downward polarisation in the film's middle, as a share of the bulk's at the same strain, after relaxing from the downward state", "methods_and_checks": ["Each is a shorted, periodic stack at 0 K, relaxed in r²SCAN+rVV10 in VASP from one domain, with interfaces that the learned potential PET-MAD proposed. The other methods are single points on that structure. The electrodes are strained onto the film, by amounts and in cells that can differ between members. An alloy is one ordered arrangement. A stack with an electrode of pure Fe, Co or Ni has collinear spin, and any other has no spin, even if it's magnetic. The barriers' changes on switching also miss our mark. Eight are a mean of 0.7 eV (130%) from measured ones, which is worse than guessing no change. SrRuO₃'s screening length on BaTiO₃ is 2.1 and 3.4 times two measured ones. An electrode twice as thick moved two stacks' changes by 0.05 eV (14 and 10%). Faces of nearly the same energy can have very different barriers, and the search can miss a lower one. Between HfO₂, Hf₀.₅Zr₀.₅O₂ and ZrO₂ on one electrode, beyond the usual shift between those films, 30% of the barriers differed by over 0.25 eV (14% of their mean), and the worst by 2.5 eV, which can reverse the change on switching. So such a difference may come from the face that was found, and not from the film or electrode."], "members": [{"member": "Ir(111)", "note": "Its cell has 45 Å², with an electrode strained by up to 2%.", "r²SCAN+rVV10": 1.03}, {"member": "Pt(111)", "note": "Its cell has 45 Å², with an electrode strained by up to 3%. It has doubts on a distorted electrode and the k-mesh.", "r²SCAN+rVV10": 1.06}, {"member": "Rh(111)", "note": "Its cell has 45 Å², with an electrode strained by up to 3%.", "r²SCAN+rVV10": 1.01}, {"member": "Ru(0001)", "note": "Its cell has 45 Å², with an electrode strained by up to 3%.", "r²SCAN+rVV10": 1.06}]}, {"quantity": "the top electrode's electron barrier with the polarisation pointing away from it, less that with it pointing towards it, in eV", "methods_and_checks": ["Each is a shorted, periodic stack at 0 K, relaxed in r²SCAN+rVV10 in VASP from one domain, with interfaces that the learned potential PET-MAD proposed. The other methods are single points on that structure. The electrodes are strained onto the film, by amounts and in cells that can differ between members. An alloy is one ordered arrangement. A stack with an electrode of pure Fe, Co or Ni has collinear spin, and any other has no spin, even if it's magnetic. A barrier is the distance from the Fermi level to the film's band edge, extrapolated to its outermost cations along the straight line of the electrostatic potential at its middle's atoms, whose slope is the field. In a polar (001) fluorite that line is fitted with a tail from each face, which falls to 31% a plane, so its field is the one that the middle would have without the faces' distortions. A cubic electrode on a perovskite starts from one registry in both polarities, and otherwise each polarity has its own lowest interfaces. A change in their bonding can outweigh the imperfect screening, and reverse the sign. The barriers' changes on switching also miss our mark. Eight are a mean of 0.7 eV (130%) from measured ones, which is worse than guessing no change. SrRuO₃'s screening length on BaTiO₃ is 2.1 and 3.4 times two measured ones. An electrode twice as thick moved two stacks' changes by 0.05 eV (14 and 10%). Faces of nearly the same energy can have very different barriers, and the search can miss a lower one. Between HfO₂, Hf₀.₅Zr₀.₅O₂ and ZrO₂ on one electrode, beyond the usual shift between those films, 30% of the barriers differed by over 0.25 eV (14% of their mean), and the worst by 2.5 eV, which can reverse the change on switching. So such a difference may come from the face that was found, and not from the film or electrode."], "members": [{"member": "Ir(111)", "note": "Its cell has 45 Å², with an electrode strained by up to 2%.", "r²SCAN+rVV10": 0.19, "PBEsol": 0.16, "LDA": 0.15, "RPBE": 0.16, "TASK": 0.23}, {"member": "Pt(111)", "note": "Its cell has 45 Å², with an electrode strained by up to 3%. It has doubts on a distorted electrode and the k-mesh.", "r²SCAN+rVV10": -0.08, "PBEsol": -0.08, "LDA": -0.08, "RPBE": -0.08, "TASK": -0.06}, {"member": "Rh(111)", "note": "Its cell has 45 Å², with an electrode strained by up to 3%.", "r²SCAN+rVV10": 0.0, "PBEsol": 0.0, "LDA": 0.0, "RPBE": 0.0, "TASK": 0.01}, {"member": "Ru(0001)", "note": "Its cell has 45 Å², with an electrode strained by up to 3%.", "r²SCAN+rVV10": -0.04, "PBEsol": -0.05, "LDA": -0.05, "RPBE": -0.04, "TASK": -0.01}], "agreement": {"margin": 0.05, "all methods": {"on_each_member's_sign": {"agree": 2, "disagree": 0, "too_close_to_tell": 2}, "on_each_pair's_order": {"agree": 4, "disagree": 0, "too_close_to_tell": 2}}, "PBEsol against r²SCAN+rVV10": {"on_each_member's_sign": {"agree": 2, "disagree": 0, "too_close_to_tell": 2}, "on_each_pair's_order": {"agree": 4, "disagree": 0, "too_close_to_tell": 2}, "mean_difference": -0.01, "mean_absolute_difference_as_percent_of_the_mean_size": 12.9, "mean_absolute_difference_in_changes_between_members_as_percent_of_their_mean_size": 11.8}, "LDA against r²SCAN+rVV10": {"on_each_member's_sign": {"agree": 2, "disagree": 0, "too_close_to_tell": 2}, "on_each_pair's_order": {"agree": 4, "disagree": 0, "too_close_to_tell": 2}, "mean_difference": -0.0125, "mean_absolute_difference_as_percent_of_the_mean_size": 16.1, "mean_absolute_difference_in_changes_between_members_as_percent_of_their_mean_size": 15.3}, "RPBE against r²SCAN+rVV10": {"on_each_member's_sign": {"agree": 2, "disagree": 0, "too_close_to_tell": 2}, "on_each_pair's_order": {"agree": 4, "disagree": 0, "too_close_to_tell": 2}, "mean_difference": -0.0075, "mean_absolute_difference_as_percent_of_the_mean_size": 9.7, "mean_absolute_difference_in_changes_between_members_as_percent_of_their_mean_size": 10.6}, "TASK against r²SCAN+rVV10": {"on_each_member's_sign": {"agree": 2, "disagree": 0, "too_close_to_tell": 2}, "on_each_pair's_order": {"agree": 4, "disagree": 0, "too_close_to_tell": 2}, "mean_difference": 0.025, "mean_absolute_difference_as_percent_of_the_mean_size": 32.3, "mean_absolute_difference_in_changes_between_members_as_percent_of_their_mean_size": 11.8}}}, {"quantity": "the top electrode's effective screening length, in Å", "methods_and_checks": ["Each is a shorted, periodic stack at 0 K, relaxed in r²SCAN+rVV10 in VASP from one domain, with interfaces that the learned potential PET-MAD proposed. The other methods are single points on that structure. The electrodes are strained onto the film, by amounts and in cells that can differ between members. An alloy is one ordered arrangement. A stack with an electrode of pure Fe, Co or Ni has collinear spin, and any other has no spin, even if it's magnetic. A barrier is the distance from the Fermi level to the film's band edge, extrapolated to its outermost cations along the straight line of the electrostatic potential at its middle's atoms, whose slope is the field. In a polar (001) fluorite that line is fitted with a tail from each face, which falls to 31% a plane, so its field is the one that the middle would have without the faces' distortions. The effective screening length is ε₀ times the barrier's change on switching, over the displacement field's. A cubic electrode on a perovskite starts from one registry in both polarities, and otherwise each polarity has its own lowest interfaces. A change in their bonding can outweigh the imperfect screening, and reverse the sign. The barriers' changes on switching also miss our mark. Eight are a mean of 0.7 eV (130%) from measured ones, which is worse than guessing no change. SrRuO₃'s screening length on BaTiO₃ is 2.1 and 3.4 times two measured ones. An electrode twice as thick moved two stacks' changes by 0.05 eV (14 and 10%). Faces of nearly the same energy can have very different barriers, and the search can miss a lower one. Between HfO₂, Hf₀.₅Zr₀.₅O₂ and ZrO₂ on one electrode, beyond the usual shift between those films, 30% of the barriers differed by over 0.25 eV (14% of their mean), and the worst by 2.5 eV, which can reverse the change on switching. So such a difference may come from the face that was found, and not from the film or electrode."], "members": [{"member": "Ir(111)", "note": "Its cell has 45 Å², with an electrode strained by up to 2%.", "r²SCAN+rVV10": 0.026}, {"member": "Pt(111)", "note": "Its cell has 45 Å², with an electrode strained by up to 3%. It has doubts on a distorted electrode and the k-mesh.", "r²SCAN+rVV10": -0.011}, {"member": "Rh(111)", "note": "Its cell has 45 Å², with an electrode strained by up to 3%.", "r²SCAN+rVV10": 0.0}, {"member": "Ru(0001)", "note": "Its cell has 45 Å², with an electrode strained by up to 3%.", "r²SCAN+rVV10": -0.005}]}, {"quantity": "the built-in voltage, as the top's electron barrier less the bottom's at no displacement field, in V", "methods_and_checks": ["Each is a shorted, periodic stack at 0 K, relaxed in r²SCAN+rVV10 in VASP from one domain, with interfaces that the learned potential PET-MAD proposed. The other methods are single points on that structure. The electrodes are strained onto the film, by amounts and in cells that can differ between members. An alloy is one ordered arrangement. A stack with an electrode of pure Fe, Co or Ni has collinear spin, and any other has no spin, even if it's magnetic. A barrier is the distance from the Fermi level to the film's band edge, extrapolated to its outermost cations along the straight line of the electrostatic potential at its middle's atoms, whose slope is the field. In a polar (001) fluorite that line is fitted with a tail from each face, which falls to 31% a plane, so its field is the one that the middle would have without the faces' distortions. The four built-in voltages that we checked against measurements were a mean of 1.3 V (about 190%) off, and two had the wrong sign. Faces of nearly the same energy can have very different barriers, and the search can miss a lower one. Between HfO₂, Hf₀.₅Zr₀.₅O₂ and ZrO₂ on one electrode, beyond the usual shift between those films, 30% of the barriers differed by over 0.25 eV (14% of their mean), and the worst by 2.5 eV, which can reverse the change on switching. So such a difference may come from the face that was found, and not from the film or electrode."], "members": [{"member": "Ir(111)", "note": "Its cell has 45 Å², with an electrode strained by up to 2%.", "r²SCAN+rVV10": -0.08, "PBEsol": -0.09, "LDA": -0.09, "RPBE": -0.08, "TASK": -0.07}, {"member": "Pt(111)", "note": "Its cell has 45 Å², with an electrode strained by up to 3%. It has doubts on a distorted electrode and the k-mesh.", "r²SCAN+rVV10": -0.24, "PBEsol": -0.22, "LDA": -0.22, "RPBE": -0.23, "TASK": -0.28}, {"member": "Rh(111)", "note": "Its cell has 45 Å², with an electrode strained by up to 3%.", "r²SCAN+rVV10": 0.03, "PBEsol": 0.03, "LDA": 0.03, "RPBE": 0.03, "TASK": 0.04}, {"member": "Ru(0001)", "note": "Its cell has 45 Å², with an electrode strained by up to 3%.", "r²SCAN+rVV10": -0.02, "PBEsol": -0.03, "LDA": -0.04, "RPBE": -0.02, "TASK": 0.0}], "agreement": {"margin": 0.05, "all methods": {"on_each_member's_sign": {"agree": 2, "disagree": 0, "too_close_to_tell": 2}, "on_each_pair's_order": {"agree": 4, "disagree": 0, "too_close_to_tell": 2}}, "PBEsol against r²SCAN+rVV10": {"on_each_member's_sign": {"agree": 2, "disagree": 0, "too_close_to_tell": 2}, "on_each_pair's_order": {"agree": 5, "disagree": 0, "too_close_to_tell": 1}, "mean_difference": 0.0, "mean_absolute_difference_as_percent_of_the_mean_size": 10.8, "mean_absolute_difference_in_changes_between_members_as_percent_of_their_mean_size": 11.5}, "LDA against r²SCAN+rVV10": {"on_each_member's_sign": {"agree": 2, "disagree": 0, "too_close_to_tell": 2}, "on_each_pair's_order": {"agree": 4, "disagree": 0, "too_close_to_tell": 2}, "mean_difference": -0.0025, "mean_absolute_difference_as_percent_of_the_mean_size": 13.5, "mean_absolute_difference_in_changes_between_members_as_percent_of_their_mean_size": 14.9}, "RPBE against r²SCAN+rVV10": {"on_each_member's_sign": {"agree": 2, "disagree": 0, "too_close_to_tell": 2}, "on_each_pair's_order": {"agree": 5, "disagree": 0, "too_close_to_tell": 1}, "mean_difference": 0.0025, "mean_absolute_difference_as_percent_of_the_mean_size": 2.7, "mean_absolute_difference_in_changes_between_members_as_percent_of_their_mean_size": 3.4}, "TASK against r²SCAN+rVV10": {"on_each_member's_sign": {"agree": 2, "disagree": 0, "too_close_to_tell": 2}, "on_each_pair's_order": {"agree": 5, "disagree": 0, "too_close_to_tell": 1}, "mean_difference": 0.0, "mean_absolute_difference_as_percent_of_the_mean_size": 21.6, "mean_absolute_difference_in_changes_between_members_as_percent_of_their_mean_size": 20.7}}}, {"quantity": "the energy polarised upwards less downwards, in J/m²", "methods_and_checks": ["Each is a shorted, periodic stack at 0 K, relaxed in r²SCAN+rVV10 in VASP from one domain, with interfaces that the learned potential PET-MAD proposed. The other methods are single points on that structure. The electrodes are strained onto the film, by amounts and in cells that can differ between members. An alloy is one ordered arrangement. A stack with an electrode of pure Fe, Co or Ni has collinear spin, and any other has no spin, even if it's magnetic. These energies have no measured values to be checked against. Faces of nearly the same energy can have very different barriers, and the search can miss a lower one. Between HfO₂, Hf₀.₅Zr₀.₅O₂ and ZrO₂ on one electrode, beyond the usual shift between those films, 30% of the barriers differed by over 0.25 eV (14% of their mean), and the worst by 2.5 eV, which can reverse the change on switching. So such a difference may come from the face that was found, and not from the film or electrode."], "members": [{"member": "Ir(111)", "note": "Its cell has 45 Å², with an electrode strained by up to 2%.", "r²SCAN+rVV10": 0.0, "PBEsol": 0.01, "LDA": 0.0, "RPBE": 0.05}, {"member": "Pt(111)", "note": "Its cell has 45 Å², with an electrode strained by up to 3%. It has doubts on a distorted electrode and the k-mesh.", "r²SCAN+rVV10": 0.06, "PBEsol": 0.09, "LDA": 0.07, "RPBE": 0.07}, {"member": "Rh(111)", "note": "Its cell has 45 Å², with an electrode strained by up to 3%.", "r²SCAN+rVV10": -0.19, "PBEsol": -0.2, "LDA": -0.24, "RPBE": -0.07}, {"member": "Ru(0001)", "note": "Its cell has 45 Å², with an electrode strained by up to 3%.", "r²SCAN+rVV10": -0.21, "PBEsol": -0.2, "LDA": -0.21, "RPBE": -0.18}], "agreement": {"margin": 0.03, "all methods": {"on_each_member's_sign": {"agree": 3, "disagree": 0, "too_close_to_tell": 1}, "on_each_pair's_order": {"agree": 4, "disagree": 0, "too_close_to_tell": 2}}, "PBEsol against r²SCAN+rVV10": {"on_each_member's_sign": {"agree": 3, "disagree": 0, "too_close_to_tell": 1}, "on_each_pair's_order": {"agree": 5, "disagree": 0, "too_close_to_tell": 1}, "mean_difference": 0.01, "mean_absolute_difference_as_percent_of_the_mean_size": 13.0, "mean_absolute_difference_in_changes_between_members_as_percent_of_their_mean_size": 12.0}, "LDA against r²SCAN+rVV10": {"on_each_member's_sign": {"agree": 3, "disagree": 0, "too_close_to_tell": 1}, "on_each_pair's_order": {"agree": 5, "disagree": 0, "too_close_to_tell": 1}, "mean_difference": -0.01, "mean_absolute_difference_as_percent_of_the_mean_size": 13.0, "mean_absolute_difference_in_changes_between_members_as_percent_of_their_mean_size": 18.0}, "RPBE against r²SCAN+rVV10": {"on_each_member's_sign": {"agree": 3, "disagree": 0, "too_close_to_tell": 1}, "on_each_pair's_order": {"agree": 4, "disagree": 0, "too_close_to_tell": 2}, "mean_difference": 0.0525, "mean_absolute_difference_as_percent_of_the_mean_size": 45.7, "mean_absolute_difference_in_changes_between_members_as_percent_of_their_mean_size": 35.0}}}, {"quantity": "the energy of the change, with the film polarised upwards, in eV for each atom or OH added, removed or replaced, against the gases' molecules", "methods_and_checks": ["Each is a shorted, periodic stack at 0 K, relaxed in r²SCAN+rVV10 in VASP from one domain, with interfaces that the learned potential PET-MAD proposed. The other methods are single points on that structure. The electrodes are strained onto the film, by amounts and in cells that can differ between members. An alloy is one ordered arrangement. A stack with an electrode of pure Fe, Co or Ni has collinear spin, and any other has no spin, even if it's magnetic. These energies have no measured values to be checked against. Faces of nearly the same energy can have very different barriers, and the search can miss a lower one. Between HfO₂, Hf₀.₅Zr₀.₅O₂ and ZrO₂ on one electrode, beyond the usual shift between those films, 30% of the barriers differed by over 0.25 eV (14% of their mean), and the worst by 2.5 eV, which can reverse the change on switching. So such a difference may come from the face that was found, and not from the film or electrode."], "members": [{"member": "Ir(111)", "note": "Its cell has 45 Å², with an electrode strained by up to 2%.", "r²SCAN+rVV10": -0.42, "PBEsol": -0.41, "LDA": -0.54, "RPBE": -0.15}, {"member": "Pt(111)", "note": "Its cell has 45 Å², with an electrode strained by up to 3%. It has doubts on a distorted electrode and the k-mesh.", "r²SCAN+rVV10": -0.07, "PBEsol": -0.25, "LDA": -0.42, "RPBE": 0.15}, {"member": "Rh(111)", "note": "Its cell has 45 Å², with an electrode strained by up to 3%.", "r²SCAN+rVV10": -0.52, "PBEsol": -0.61, "LDA": -0.78, "RPBE": -0.2}, {"member": "Ru(0001)", "note": "Its cell has 45 Å², with an electrode strained by up to 3%.", "r²SCAN+rVV10": -0.61, "PBEsol": -0.61, "LDA": -0.75, "RPBE": -0.33}], "agreement": {"margin": 0.05, "all methods": {"on_each_member's_sign": {"agree": 3, "disagree": 1}, "on_each_pair's_order": {"agree": 4, "disagree": 0, "too_close_to_tell": 2}}, "PBEsol against r²SCAN+rVV10": {"on_each_member's_sign": {"agree": 4, "disagree": 0}, "on_each_pair's_order": {"agree": 5, "disagree": 0, "too_close_to_tell": 1}, "mean_difference": -0.065, "mean_absolute_difference_as_percent_of_the_mean_size": 17.3, "mean_absolute_difference_in_changes_between_members_as_percent_of_their_mean_size": 38.4}, "LDA against r²SCAN+rVV10": {"on_each_member's_sign": {"agree": 4, "disagree": 0}, "on_each_pair's_order": {"agree": 5, "disagree": 0, "too_close_to_tell": 1}, "mean_difference": -0.218, "mean_absolute_difference_as_percent_of_the_mean_size": 53.7, "mean_absolute_difference_in_changes_between_members_as_percent_of_their_mean_size": 47.1}, "RPBE against r²SCAN+rVV10": {"on_each_member's_sign": {"agree": 3, "disagree": 1}, "on_each_pair's_order": {"agree": 5, "disagree": 0, "too_close_to_tell": 1}, "mean_difference": 0.273, "mean_absolute_difference_as_percent_of_the_mean_size": 67.3, "mean_absolute_difference_in_changes_between_members_as_percent_of_their_mean_size": 18.0}}}, {"quantity": "the energy of the change, with the film polarised downwards, in eV for each atom or OH added, removed or replaced, against the gases' molecules", "methods_and_checks": ["Each is a shorted, periodic stack at 0 K, relaxed in r²SCAN+rVV10 in VASP from one domain, with interfaces that the learned potential PET-MAD proposed. The other methods are single points on that structure. The electrodes are strained onto the film, by amounts and in cells that can differ between members. An alloy is one ordered arrangement. A stack with an electrode of pure Fe, Co or Ni has collinear spin, and any other has no spin, even if it's magnetic. These energies have no measured values to be checked against. Faces of nearly the same energy can have very different barriers, and the search can miss a lower one. Between HfO₂, Hf₀.₅Zr₀.₅O₂ and ZrO₂ on one electrode, beyond the usual shift between those films, 30% of the barriers differed by over 0.25 eV (14% of their mean), and the worst by 2.5 eV, which can reverse the change on switching. So such a difference may come from the face that was found, and not from the film or electrode."], "members": [{"member": "Ir(111)", "note": "Its cell has 45 Å², with an electrode strained by up to 2%.", "r²SCAN+rVV10": -0.42, "PBEsol": -0.43, "LDA": -0.54, "RPBE": -0.23}, {"member": "Pt(111)", "note": "Its cell has 45 Å², with an electrode strained by up to 3%. It has doubts on a distorted electrode and the k-mesh.", "r²SCAN+rVV10": -0.15, "PBEsol": -0.38, "LDA": -0.53, "RPBE": 0.05}, {"member": "Rh(111)", "note": "Its cell has 45 Å², with an electrode strained by up to 3%.", "r²SCAN+rVV10": -0.25, "PBEsol": -0.33, "LDA": -0.45, "RPBE": -0.1}, {"member": "Ru(0001)", "note": "Its cell has 45 Å², with an electrode strained by up to 3%.", "r²SCAN+rVV10": -0.31, "PBEsol": -0.33, "LDA": -0.45, "RPBE": -0.08}], "agreement": {"margin": 0.05, "all methods": {"on_each_member's_sign": {"agree": 3, "disagree": 0, "too_close_to_tell": 1}, "on_each_pair's_order": {"agree": 2, "disagree": 2, "too_close_to_tell": 2}}, "PBEsol against r²SCAN+rVV10": {"on_each_member's_sign": {"agree": 4, "disagree": 0}, "on_each_pair's_order": {"agree": 2, "disagree": 0, "too_close_to_tell": 4}, "mean_difference": -0.085, "mean_absolute_difference_as_percent_of_the_mean_size": 30.1, "mean_absolute_difference_in_changes_between_members_as_percent_of_their_mean_size": 82.8}, "LDA against r²SCAN+rVV10": {"on_each_member's_sign": {"agree": 4, "disagree": 0}, "on_each_pair's_order": {"agree": 2, "disagree": 2, "too_close_to_tell": 2}, "mean_difference": -0.21, "mean_absolute_difference_as_percent_of_the_mean_size": 74.3, "mean_absolute_difference_in_changes_between_members_as_percent_of_their_mean_size": 96.6}, "RPBE against r²SCAN+rVV10": {"on_each_member's_sign": {"agree": 3, "disagree": 0, "too_close_to_tell": 1}, "on_each_pair's_order": {"agree": 5, "disagree": 0, "too_close_to_tell": 1}, "mean_difference": 0.193, "mean_absolute_difference_as_percent_of_the_mean_size": 68.1, "mean_absolute_difference_in_changes_between_members_as_percent_of_their_mean_size": 28.7}}}]}